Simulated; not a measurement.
{"formula": "Na3SbO4", "space_group": "P2/c", "property": "band gap under pressure", "method": {"name": "r²SCAN, from cells of slightly less and more volume with the shape and atoms relaxed, at 0 K", "program": "dft", "known_error": "In our tests of r²SCAN on nine mostly stiff crystals without moments, the gap's dE/d ln V was on average 1.0 eV from the measured one and its dE/dP 7 meV per GPa, though a soft crystal's error per GPa can be many times that."}, "notes": ["The slopes leave out spin–orbit coupling, which can change them.", "The remaining notes are on the crystal's structure and ground state.", "The gap in r²SCAN is typically 20 to 30% too narrow, by our tests."], "structure": {"cell": {"a": 5.772, "b": 6.566, "c": 5.427, "beta": 109.46}, "sites": [["Na", "2e", 0, 0.1018, 0.25], ["Na", "2e", 0, 0.6249, 0.25], ["Na", "2f", 0.5, 0.8851, 0.25], ["Sb", "2f", 0.5, 0.3684, 0.25], ["O", "4g", 0.2723, 0.1667, 0.0409], ["O", "4g", 0.3036, 0.4032, 0.5009]], "relaxed_in": "r²SCAN", "starting_structure": "a measured one from the Crystallography Open Database"}, "values": {"gap_slope_with_pressure_meV_per_GPa": 61.1, "gap_slope_with_log_volume_eV": -4.72, "least_direct_gap_slope_with_log_volume_eV": -4.72, "hydrostatic_bulk_modulus_GPa": 77.2}, "ground_state": {"method": "r²SCAN", "program": "dft", "energy_above_hull_meV_per_atom": 0, "band_gap_eV": 3.07, "band_gap_with_spin_orbit_eV": 3.08, "magnetic_order": "none"}, "notes_on_the_results": {"notes": ["With 2% less and more volume (steps of 0.02 in ln V), and the shape and atoms relaxed, the pressure changes by +1.63 and −1.46 GPa, which is a bulk modulus of 77.2 GPa. Each 1% of volume changes a by 0.40%, b by 0.36% and c by 0.25%, and the angles too.", "The r²SCAN gap changes by +95 meV when squeezed and by −94 meV when stretched, so dE/d ln V is −4.72 eV and dE/dP is 61.1 meV per GPa.", "The gap stays direct, so the least direct gap has nearly the same slope."]}, "run_times": {"this_property": ["r²SCAN relaxation in a fixed cell, 7 runs (16 atoms, 192 k-points): from 9 s (1 step) to 26 s (6 steps) on 16 vCPUs (AMD EPYC), summing to 2.0 min.", "r²SCAN single point with band energies, 3 runs (16 atoms, 48 k-points, bands at 70 k-points): 6 to 9 s each on 16 vCPUs (AMD EPYC), summing to 22 s.", "Together these used 38 vCPU-minutes."]}}